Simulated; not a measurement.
{"formula": "InGaN2", "space_group": "I-42d", "property": "doping limits", "method": {"name": "r²SCAN supercells of the charged native defects, at one k-point, corrected for their size, and set against HSE06's band edges", "program": "VASP 6.6.1, with our DFT code for the band edges and the permittivity, and pydefect 0.10.1 for the correction", "known_error": "Where two crystals' limits differed by 0.75 eV or more, the one with the lower value had reached the higher measured carrier density in 26 of 26 p-type pairs, mostly against three oxides, and 36 of 47 n-type ones, and in wide gaps the limits can be too hopeful by 0.7 eV or more."}, "notes": ["The limits are from vacancies of In, Ga and N; interstitial In, Ga and N; the antisites N on Ga, N on In, Ga on N, In on N, Ga on In and In on Ga. Net charges are in brackets, with any spin. With its electrons paired, each is taken at its usual charges, or, if it has none, at growing charges of both signs, up to one that is too great for it, and beyond 4 only as far as its ions' full charges lead. Unpaired electrons are tried where one of those states has a level for them. A listed state needn't be the defect's stable one anywhere in the gap, and at a high charge may include carriers that the host traps beside it. The supercell has 64 atoms, and its images lie 9.5 Å apart. There, at one mean-value k-point, away from Γ, VASP relaxed 104 defect structures with PBEsol, and then, with r²SCAN, each defect's best at each charge that it held. A relaxation stops, often at its first step in the second functional, once it is predicted to gain under 4 meV more in the first or 8 meV in the second, and that gain is counted. One that runs out of steps may have up to 50 meV left. The size correction (after Kumagai and Oba) uses a static permittivity of 12.0 to 12.3 by axis.", "A limit is the Fermi level at which the first of these native defects costs nothing, and says nothing of whether a dopant dissolves or is shallow."], "caution": "Some of these results are doubtful; see the notes after them.", "structure": {"cell": {"a": 4.771, "c": 9.364}, "sites": [["In", "4a", 0, 0, 0], ["Ga", "4b", 0, 0, 0.5], ["N", "8d", 0.2863, 0.25, 0.125]], "relaxed_in": "r²SCAN", "starting_structure": "a calculated one from the Alexandria database"}, "values": {"host_band_gap_eV": 1.5, "p_type_limit_above_valence_band_eV": 0.12, "n_type_limit_below_conduction_band_eV": -2.12, "growth_for_these_limits": "the one that needs the least gas"}, "ground_state": {"method": "r²SCAN", "program": "our DFT code", "energy_above_hull_meV_per_atom": 33, "magnetic_order": "none"}, "notes_on_the_results": {"notes": ["Aligned by the mean electrostatic potential, HSE06's valence-band top lies 0.52 eV below r²SCAN's, and its conduction-band bottom 0.20 eV above r²SCAN's, whose gap is 0.78 eV with the supercell's settings. The chemical potentials are bounded by the crystal's competing phases, calculated in our DFT code with r²SCAN at 0 K, and by N₂ at 1000 K and 1 bar, with free energies from CODATA and the NIST-JANAF tables. Any lower form of its own formula is ignored. These energies put the crystal 33 meV per atom above its competing phases of other formulas, so it is taken as level with them, which narrows the chemical potentials' range or fixes them.", "p-type limit: 0.12 eV, counted from the valence-band top into the gap. With the Fermi level there, the N vacancy (3+) costs nothing. By HSE06's edges that is too near the edge to tell whether p-type doping is hindered. This is with chemical potentials, counted from the elements at 0 K, of 0.00 eV for In, −1.11 eV for Ga and −0.20 eV for N, in equilibrium with elemental In, solid GaN from the Materials Project and solid InN from the Materials Project. By these energies the crystal can't form from N₂ at 1000 K and 1 bar (−1.03 eV for N), so the growth that needs the least of that gas is taken, whether or not it is the best. For p-type doping it is usually the worst.", "In that growth, with the Fermi level at the valence-band top, the formation energies, in the order in which the donors would pin it, are −0.36 eV for the N vacancy (3+), −0.14 eV for the N vacancy (2+, spin 1/2), 0.17 eV for the N vacancy (+), 0.58 eV for interstitial Ga (3+), 1.14 eV for In on N (4+), 1.16 eV for Ga on N (4+), 1.84 eV for interstitial N (3+), 2.31 eV for interstitial In (3+), 2.32 eV for Ga on N (3+, spin 1/2), 2.43 eV for In on N (3+, spin 1/2), 1.89 eV for interstitial N (2+, spin 1/2), 3.81 eV for N on Ga (3+, spin 1/2), 4.47 eV for N on In (3+, spin 1/2), 3.54 eV for In on N (2+, spin 1), 3.62 eV for Ga on N (2+), 4.83 eV for N on Ga (2+), 2.45 eV for interstitial N (+, spin 1), 4.97 eV for interstitial In (2+, spin 1/2), 5.00 eV for N on In (2+), 4.85 eV for Ga on N (+, spin 1/2), 5.00 eV for In on N (+, spin 3/2), 5.54 eV for interstitial Ga (+), 6.24 eV for N on In (+, spin 1/2) and 6.97 eV for interstitial In (+). Around the N vacancy (3+), its 2 nearest Ga (at first 1.96 Å away) move about 0.4 Å outwards, and its 2 nearest In (at first 2.16 Å away) move about 0.3 Å outwards.", "n-type limit: −2.12 eV, counted from the conduction-band bottom into the gap, and so inside the band. Only with the Fermi level there would the In vacancy (3−) cost nothing. This is in the same growth.", "In that growth, with the Fermi level at the conduction-band bottom, the formation energies, in the order in which the acceptors would pin it, are 6.35 eV for the In vacancy (3−), 7.02 eV for the Ga vacancy (3−), 5.99 eV for the In vacancy (2−, spin 1/2), 9.48 eV for interstitial N (3−), 6.46 eV for the Ga vacancy (2−, spin 1/2), 7.91 eV for Ga on N (2−), 8.01 eV for interstitial N (2−, spin 1/2), 8.44 eV for N on Ga (2−), 8.62 eV for N on In (2−), 9.33 eV for In on N (2−), 5.38 eV for interstitial N (−), 6.89 eV for Ga on N (−, spin 1/2), 7.32 eV for N on In (−, spin 1/2), 7.51 eV for N on Ga (−, spin 1/2) and 7.92 eV for In on N (−, spin 1/2). Where a defect costs more at a greater charge, by these energies it never takes that charge with the Fermi level in the gap. Around the In vacancy (3−), its 4 nearest N (at first 2.16 Å away) move about 0.1 Å outwards.", "N on Ga (4+), N on In (4+), Ga on N (6+), Ga on N (5+), In on N (6+) and In on N (5+) are left out, since each doesn't hold that charge here, and takes electrons from the valence band or from distant atoms. Interstitial Ga (2+), the N vacancy (3−), the N vacancy (−), the N vacancy (2−), N on Ga (4−), N on Ga (3−), N on In (4−), N on In (3−), Ga on N (4−), Ga on N (3−), Ga on In (2−), Ga on In (−), In on N (4−), In on N (3−), In on Ga (2−) and In on Ga (−) are left out, since each doesn't hold that charge here, and gives electrons to the conduction band or to distant atoms. Whether a defect holds a charge was tested only in PBEsol or r²SCAN, so a state that is left out might be held with the Fermi level between r²SCAN's band edge and HSE06's. Both limits lie beyond r²SCAN's own band edges, so such a state could pin the Fermi level sooner. A hole or an electron in a wide orbital that is made of a band's own states is taken to move with that band's edge from r²SCAN to HSE06. The formation energies above include that change, which is 0.39 eV for interstitial Ga (+), 0.39 eV for interstitial In (+), 0.20 eV for interstitial In (2+, spin 1/2), 0.39 eV for In on N (2−) and 0.20 eV for In on N (−, spin 1/2). Far inside a band, a charge state that wasn't calculated can form first. So may one that the defect doesn't hold at the band's edge. Such a limit can therefore be too hopeful, by up to about 1 eV.", "The remaining notes are on the crystal's structure and ground state.", "At its size, the gap in r²SCAN is typically 20 to 40% too narrow, by our tests, and can be under half the real one."]}, "run_times": {"this_property": ["Our DFT code, r²SCAN single point (8 atoms, 5×5×5 k-mesh): 7 s on 4 vCPUs (AMD EPYC).", "Our DFT code, HSE06 single point (8 atoms, 147 k-points): 8.5 min on 16 vCPUs (AMD EPYC).", "Our DFT code, r²SCAN single point with band energies (8 atoms, 6×6×6 k-mesh, bands at 4 k-points): 8 s on 4 vCPUs (AMD EPYC).", "Our DFT code, r²SCAN DFPT Γ-point phonons, permittivity and Born charges with their ground state (8 atoms, 400 k-points, further k-points of its own for the field's response): 30 s on 16 vCPUs (AMD EPYC).", "pydefect, finite-size charge corrections, 148 runs: 2 to 4 s each on 4 vCPUs, summing to 6.0 min.", "Its runs, timed or not, include those on the perfect crystal, and any on an element, but not those behind its hull of competing phases."]}}